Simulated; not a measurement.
{"formula": "Ag2HgGeTe3S", "space_group": "Cm", "property": "point defect", "of": {"defect": "S vacancy"}, "method": {"name": "DD-RSH-CAM supercell at one k-point, with the atoms held where r²SCAN+rVV10 left them after a search in PBEsol, and corrected for its size", "program": "VASP 6.6.1, with our DFT code for the band gap and the permittivities, and pydefect 0.10.1 for the correction", "known_error": "Seven anion vacancies' levels were 0.2 eV from measured ones on average."}, "notes": ["Those differ slightly, which adds to the error of any difference between the runs, and can by itself fail a check.", "The remaining notes are on the crystal's structure and ground state.", "r²SCAN+rVV10 puts Cu's and Ag's filled d levels too high, so such a compound's gap is typically 0.6 to 1.1 eV too narrow, and can close."], "caution": "Some of these results are doubtful; see the notes after them.", "structure": {"cell": {"a": 8.753, "b": 8.765, "c": 7.413, "beta": 125.43}, "sites": [["Ag", "4b", 0, 0.217, 0], ["Hg", "2a", 0.4256, 0, 0.5103], ["Ge", "2a", 0.9636, 0, 0.5453], ["Te", "2a", 0.3332, 0, 0.8138], ["Te", "4b", 0.3771, 0.2689, 0.2792], ["S", "2a", 0.8436, 0, 0.7389]], "relaxed_in": "r²SCAN+rVV10", "starting_structure": "a calculated one from the Open Quantum Materials Database"}, "values": {"host_band_gap_eV": 0.89, "stable_charges": [0], "further_charges_may_be_stable": true, "transition_levels": []}, "ground_state": {"method": "r²SCAN+rVV10", "program": "our DFT code", "energy_above_hull_meV_per_atom": 37, "magnetic_order": "none"}, "notes_on_the_results": {"notes": ["Charges from +2 to 0 were calculated, in a supercell of 48 atoms whose images lie 11.5 Å apart. There, at one mean-value k-point, away from Γ, VASP relaxed six defect structures with PBEsol, and then, with r²SCAN+rVV10, the best at each charge that the defect held. A relaxation stops, often at its first step in the second functional, once it is predicted to gain under 4 meV more in the first or 8 meV in the second, and that gain is counted. One that runs out of steps may have up to 50 meV left. The size correction (after Kumagai and Oba) uses a static permittivity taken as 12.2 to 16.4 by axis. In our DFT code's perturbation theory with r²SCAN a polar vibration is too near zero in frequency to fix the permittivity, and that vibration is taken as real and very soft. That functional gives this crystal a direct gap of only 0.36 eV, so the permittivity is a rough one, from a coarse k-mesh that avoids the points of high symmetry.", "VASP then ran DD-RSH-CAM on one of the defect's structures and on the perfect cell, with the atoms held. Those are the states that were stable in r²SCAN or might become so, and the hybrid hasn't tested any other charge. The valence-band top is the perfect cell's highest level, moved by r²SCAN's step from its k-point to the true top, and the gap of 0.9 eV is DD-RSH-CAM's by our DFT code. These values leave out spin–orbit coupling, which narrows the ground state's gap by 0.10 eV. DD-RSH-CAM's share of exact exchange falls from 100% at short range to 8% at long range, which is the inverse of the crystal's electronic permittivity, and is half way between at 0.4 Å.", "The defect is neutral at every Fermi level, with no level found in the gap. No positive state was found to be stable in the gap. No negative state was found to be stable in the gap.", "Counting from the valence-band top, the study from r²SCAN+rVV10's energies, in HSE06's gap of 0.8 eV, has no level in the gap.", "At a charge of 0, its nearest Ge (at first 2.22 Å away) moves about 0.45 Å inwards, and its 2 nearest Ag (at first 2.48 Å away) move by 0.5 to 0.7 Å outwards.", "No run was made at a negative charge, since the search stops where PBEsol shows no level of the defect's own for more electrons, so such a state isn't ruled out."]}, "run_times": {"this_property": ["Our DFT code, r²SCAN DFPT permittivity and Born charges with their ground state (8 atoms, 180 k-points, further k-points of its own for the field's response): 2.1 min on 16 vCPUs (AMD EPYC).", "Our DFT code, RPA@r²SCAN dielectric matrix at one q-point with its ground state (8 atoms, 3 k-points, 967 empty bands, 150 eV screening cutoff): 24 s on 16 vCPUs (AMD EPYC).", "Our DFT code, DD-RSH-CAM single point, 2 runs (8 atoms, 75 k-points): 2.4 to 2.5 min each on 16 vCPUs (AMD EPYC).", "Our DFT code, DD-RSH-CAM's screened stand-in single point with band energies (8 atoms, 75 k-points, bands at 3 k-points): 3.7 min on 16 vCPUs (AMD EPYC).", "Our DFT code, r²SCAN single point, 2 runs (8 atoms): 8 s (36 k-points) and 23 s (180 k-points) on 4 vCPUs (AMD EPYC).", "Our DFT code, r²SCAN single point with band energies (8 atoms, 100 k-points, bands at 171 k-points): 14 s on 16 vCPUs (AMD EPYC).", "Our DFT code, r²SCAN single point with band energies (8 atoms, 100 k-points, bands at 23 k-points): 23 s on 4 vCPUs (AMD EPYC).", "Our DFT code, HSE06 single point with band energies (8 atoms, 75 k-points, bands at 3 k-points): 2.3 min on 16 vCPUs (AMD EPYC).", "Our DFT code, HSE06 single point (8 atoms, 75 k-points): 2.1 min on 16 vCPUs (AMD EPYC).", "Our DFT code, r²SCAN single point with band energies (8 atoms, 75 k-points, bands at 4 k-points): 13 s on 4 vCPUs (AMD EPYC).", "Our DFT code, r²SCAN DFPT permittivity and Born charges with their ground state (8 atoms, 32 k-points): 2.4 min on 16 vCPUs (AMD EPYC).", "Our DFT code, r²SCAN DFPT Γ-point phonons with their ground state (8 atoms, 32 k-points): 11 min on 16 vCPUs (AMD EPYC).", "pydefect, finite-size charge corrections, 3 runs: 3 s each on 4 vCPUs (AMD EPYC), summing to 9 s.", "Its runs, timed or not, include those on the perfect crystal, and the semilocal search for the defect's structures."]}}